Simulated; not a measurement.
{"formula": "YPtGa2Al4", "space_group": "P4/mmm", "property": "relaxed structure and formation energy", "method": {"name": "r²SCAN", "program": "dft", "known_error": "On alloys and other crystals with few anions or none in our tests, it missed measured formation enthalpies by 0.05 eV per atom and volumes by 1.5% on average. Its competing phases and elements may have used one too. Put on one zero, their energies agreed within 0.13 meV per atom in nine of ten, but about one magnetic run in fifty ended in another state."}, "notes": ["A learned potential took the relaxation's first steps, and DFT finished it. No distortion of lower symmetry was looked for, except any that an order of spins or orbitals brings, so the crystal may be unstable against one.", "The values with spin–orbit coupling rest on a further run, with no atom moved. All the others leave it out.", "The hull is built from a list of measured and predicted phases of these elements, in the same method. Most of those were relaxed by a learned potential and then loosely by DFT, which in a few left the potential's cell as it was.", "In our tests the cohesive energies of 22 transition metals missed by 0.4 eV per atom on average, and a compound carries its elements' errors in proportion.", "The states at the Fermi level are averaged over about 0.1 eV.", "Our list of phases has no other structure of this formula, so none was compared."], "values": {"formation_energy_eV_per_atom": -0.711, "energy_above_hull_meV_per_atom": 0, "cohesive_energy_eV_per_atom": 4.44, "band_gap_eV": 0.0, "states_at_fermi_level_per_eV_per_atom": 0.18, "unenhanced_sommerfeld_coefficient_mJ_per_K2_per_mol_of_atoms": 0.43, "density_g_per_cm3": 6.07, "volume_Å3_per_atom": 18.17, "magnetic_order": "none", "formation_energy_with_spin_orbit_eV_per_atom": -0.71, "band_gap_with_spin_orbit_eV": 0.0, "states_at_fermi_level_with_spin_orbit_per_eV_per_atom": 0.17, "dimensions_of_bonding": 3, "is_polar": false, "nearest_neighbours_Å": {"Ga–Ga": 2.4, "Pt–Al": 2.53, "Y–Ga": 3.18}, "neighbours": {"Y": "8 Ga at 3.18 Å and 8 Al at 3.45 Å", "Pt": "8 Al at 2.53 Å [cube]", "Ga": "1 Ga at 2.40 Å, 4 Al at 2.60 Å and 4 Y at 3.18 Å", "Al": "2 Pt at 2.53 Å, 2 Ga at 2.60 Å, 5 Al (1 at 2.86 and 4 at 2.95 Å) and 2 Y at 3.45 Å"}, "lowest_mixture_of_other_formulas": [{"formula": "PtGaAl4", "space_group": "I4_1/amd", "share_of_atoms": 0.353, "formation_energy_eV_per_atom": -0.55, "structure_is_from": "Alexandria"}, {"formula": "YGa2", "space_group": "P6/mmm", "share_of_atoms": 0.287, "formation_energy_eV_per_atom": -0.773, "structure_is_from": "the Materials Project"}, {"formula": "Y4Pt9Al24", "space_group": "P-1", "share_of_atoms": 0.272, "formation_energy_eV_per_atom": -0.993, "structure_is_by_analogy": true}, {"formula": "Al", "share_of_atoms": 0.088}], "energy_above_that_mixture_meV_per_atom": -25}, "structure": {"cell": {"a": 4.172, "c": 8.35}, "sites": [["Y", "1a", 0, 0, 0], ["Pt", "1b", 0, 0, 0.5], ["Ga", "2h", 0.5, 0.5, 0.1436], ["Al", "4i", 0, 0.5, 0.329]], "relaxed_in": "r²SCAN", "before_relaxation": {"source": "a guess, made by putting other elements into another crystal's structure, and relaxing or resizing it with learned potentials", "space_group": "P4/mmm", "cell": {"a": 4.185, "c": 8.337}, "sites": [["Y", "1a", 0, 0, 0], ["Pt", "1b", 0, 0, 0.5], ["Ga", "2h", 0.5, 0.5, 0.1425], ["Al", "4i", 0, 0.5, 0.3284]]}}, "notes_on_the_results": {"notes": ["The formation energy is relative to hcp Y (ferromagnetic in r²SCAN, unlike the real metal; the moments lower it by about 40 meV per atom), fcc Pt, α-Ga and fcc Al.", "The relaxed crystal is itself among the listed phases, one built by analogy with a form of LaPtGa₂Al₄.", "No moments survive from a start with parallel spins."]}, "run_times": {"relaxation_and_ground_state": ["The learned potential PET-MAD, first guess at the structure, which DFT may not use (8 atoms): 10 s on 4 vCPUs (Intel Xeon).", "r²SCAN single point, 4 runs (8 atoms): from 7 s (216 k-points, light settings) to 14 s (576 k-points) on 4 vCPUs (AMD EPYC), summing to 42 s.", "r²SCAN relaxation (8 atoms, 294 k-points, 5 steps): 15 s on 4 vCPUs (AMD EPYC).", "r²SCAN single point with band energies (8 atoms, 294 k-points, bands at 160 k-points): 15 s on 4 vCPUs (AMD EPYC).", "r²SCAN single point with density of states (8 atoms, 128 k-points, 1,024-point k-mesh for the density of states): 19 s on 4 vCPUs (AMD EPYC).", "r²SCAN+SOC single point with density of states (8 atoms, 128 k-points, 1,024-point k-mesh for the density of states): 10 s on 16 vCPUs (AMD EPYC).", "Together these used 9.4 vCPU-minutes."]}}